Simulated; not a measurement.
{"formula": "TlCrH2Cl8", "space_group": "P-1", "property": "orbital make-up of the electronic states", "method": {"name": "r²SCAN+U+rVV10 (U = 1 eV on Cr), with Löwdin's projections of the states", "program": "our DFT code", "known_error": "In our tests on eleven compounds of Cr to Ni, VASP's U, which acts on other orbitals than our DFT code's, gave the d states 1 to 9 points more of the valence edge, in one made the lowest empty state another band's, and moved the d states' centre up by up to 0.4 eV and the anion's p down by up to 0.6 in the five where those were compared, while another choice of orbitals often changes a share by 10 to 60% of itself."}, "notes": ["Our DFT code projects the states on free atoms' orbitals, made orthogonal by Löwdin's method, and our own script averages over energy, so counts and shares are approximate.", "A shell's centre is the mean energy of the middle 80% of its filled states, over all its element's atoms, and its marks are the means around their 10% and 90% points. Its count includes its share of the bonds, so a formally empty shell has one too.", "Energies are from the valence-band top, and states are counted down to −12 eV, or −17 for Tl 6s, Tl 6p, Cr 3d and Cl 3p. A shell may have gaps between its marks, so its centre is a mean and needn't be a level. Weight in a distant band can pull a mark far out, and the centre too.", "The U lowers the filled states of the shell that it acts on and raises the empty ones, so these figures depend on its size.", "The shares of the highest filled and the lowest empty state are means over any states that are degenerate with them. Those within 0.3 eV can differ, since a flatter band nearby can outweigh that state.", "The rest of the states lies in shells that aren't named, such as most elements' outer s, or in no orbital, as between the atoms. Most metals' empty p shells aren't projected on, so their neighbours' counts and shares take in part of that weight.", "These states are calculated without spin–orbit coupling, which would split Tl 6p.", "The remaining notes are on the crystal's structure and ground state.", "In our tests on five chlorides and bromides, the gap in r²SCAN with a U was up to 1.5 eV too narrow.", "r²SCAN+U+rVV10 can choose the wrong magnetic order, or give one to a crystal that really has none."], "structure": {"cell": {"a": 5.939, "b": 6.25, "c": 7.281, "alpha": 89.74, "beta": 89.97, "gamma": 91.8}, "sites": [["Tl", "1a", 0, 0, 0], ["Cr", "1b", 0, 0, 0.5], ["H", "2i", 0.2587, 0.3184, 0.7281], ["Cl", "2i", 0.2073, 0.8201, 0.7235], ["Cl", "2i", 0.2384, 0.8595, 0.277], ["Cl", "2i", 0.2467, 0.3075, 0.529], ["Cl", "2i", 0.2688, 0.3241, 0.9626]], "relaxed_in": "r²SCAN+U+rVV10 (U = 1 eV on Cr)", "starting_structure": "a calculated one from the Alexandria database"}, "values": {"filled_shells": {"Tl 6s": {"electrons_per_atom": 1.1, "centre_eV": -5.75, "lower_mark_eV": -12.2, "upper_mark_eV": -4.0}, "Tl 6p": {"electrons_per_atom": 1.3, "centre_eV": null, "lower_mark_eV": null, "upper_mark_eV": -1.5}, "Cr 3d": {"electrons_per_atom": 4.5, "centre_eV": -1.94, "lower_mark_eV": -4.6, "upper_mark_eV": -0.2}, "H 1s": {"electrons_per_atom": 0.5, "centre_eV": -5.19, "lower_mark_eV": -5.4, "upper_mark_eV": -4.1}, "Cl 3p": {"electrons_per_atom": 5.3, "centre_eV": -1.6, "lower_mark_eV": -4.1, "upper_mark_eV": -0.3}}, "shares_within_0.3_eV_of_the_valence_band_top_percent": {"Cl 3p": 81, "Cr 3d": 17, "the rest": 2}, "shares_within_0.3_eV_of_the_conduction_band_bottom_percent": {"Cl 3p": 42, "Tl 6s": 42, "Cr 3d": 11, "the rest": 5}, "shares_of_the_highest_filled_state_percent": {"Cl 3p": 83, "Cr 3d": 15, "the rest": 2}, "shares_of_the_lowest_empty_state_percent": {"Tl 6s": 42, "Cl 3p": 41, "Cr 3d": 9, "the rest": 7}}, "ground_state": {"method": "r²SCAN+U+rVV10", "program": "our DFT code", "energy_above_hull_meV_per_atom": 39, "magnetic_order": "antiferromagnetic"}, "notes_on_the_results": {"notes": ["Part of Tl 6p lies far down, among the s bands, which pull its lower mark down to −14.3 eV, and can pull its centre too, which comes out at −6.93 eV, so neither is given as a value."]}, "run_times": {"this_property": ["Our DFT code, r²SCAN+U+rVV10 single point with density of states (24 atoms, 36 k-points, 324-point k-mesh for the density of states, spin-polarised): 2.4 min on 16 vCPUs (Intel Xeon)."]}}